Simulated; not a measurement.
{"formula": "Ho(OH)2Cl", "space_group": "P2_1/m", "property": "lattice thermal conductivity", "of": {"temperature_K": 300}, "method": {"name": "the phonons' Boltzmann equation with three-phonon, four-phonon and isotope scattering, and wave-like tunnelling between branches, on forces from r²SCAN+rVV10", "program": "Our DFT code, and phono3py 4.13, with our own scripts for the force constants, the four-phonon rates and the isotopes' scattering", "known_error": "In our test of r²SCAN+rVV10 near 300 K on 14 crystals of layers or chains, and none of molecules, it was typically a factor of 1.4 from the measured value, and mostly too high. None of those was a metal or a magnet, or held hydrogen. Our first tests had four-phonon rates from the quartic constants alone. With this record's method, on r²SCAN's or r²SCAN+rVV10's forces from our DFT code, 68 crystals' conductivities near 300 K lay a median of 12% above their measured values, and missed them by a factor of 1.3 on average. Most of those have no molecular ion."}, "notes": ["The conductivity is a mean over directions, for the perfect lattice as it is at 0 K, whether or not that survives to this temperature.", "The force constants were fitted to the forces in 118 randomly displaced supercells, with Born charges found by perturbation theory in our DFT code with r²SCAN.", "Across weak bonds the value is the least sure: in three layered crystals, other random supercells moved it by 11 to 24%, and the ratio of the best direction to the worst by up to 37%.", "The strongest bonds set the cubic forces' share, which says little of a loosely held atom.", "The carriers' medians are weighted by the heat that each mode carries, and that of the free path needn't be the product of the other two. These medians follow whichever modes still carry the heat, so more scattering can raise them.", "The carriers' speed along a direction is only its part that way, and the figures that name no direction are of the mean.", "Branches are counted from the lowest at each wavevector.", "The phonons' mesh has 637 wavevectors, and a listed mode's share of the heat is that of all its equivalent wavevectors together. The modes nearest Γ also stand for the longer waves that the mesh misses, so their shares, and those of the lowest frequencies, depend on the mesh.", "Tunnelling between branches is in the conductivity, and is left out of the shares of the heat and of the medians.", "The 4f levels of Ho, which scatter phonons and hold heat in a real crystal, are left out.", "Hydrogen's zero-point motion is large, and its effect on the force constants is left out. In our test, r²SCAN gave LiH 1.5 times its measured conductivity, and NaH 3 times a pressed pellet's.", "Wavevectors q are in the reciprocal axes of the conventional cell.", "Our tests of these vibrations against measurement had no crystal with a partly filled 4f shell in the core.", "The remaining notes are on the crystal's structure and ground state.", "Ho is calculated as trivalent, with its 4f electrons held in the core, so their moment and levels are left out. Its PAW file is pslibrary's, regenerated with an added f projector that was set by agreement with VASP.", "The gap in r²SCAN+rVV10 is usually too narrow, but the 4f levels that are left out, above all Pr's and Tb's, can really lie inside a wide gap, and make the real one narrower still."], "structure": {"cell": {"a": 6.112, "b": 3.578, "c": 6.561, "beta": 106.97}, "sites": [["Ho", "2e", 0.2132, 0.25, 0.3863], ["O", "2e", 0.0506, 0.25, 0.6614], ["O", "2e", 0.6039, 0.25, 0.4095], ["H", "2e", 0.1496, 0.25, 0.8067], ["H", "2e", 0.6236, 0.25, 0.2683], ["Cl", "2e", 0.7321, 0.25, 0.9297]], "relaxed_in": "r²SCAN+rVV10", "starting_structure": "a measured one from the Crystallography Open Database"}, "values": {"conductivity_W_per_m_K": 5.5, "conductivity_by_axis_W_per_m_K": {"a": 5.1, "b": 8.6, "c": 3.4}, "principal_conductivities_W_per_m_K": [2.7, 5.3, 8.6], "isotopically_pure_conductivity_W_per_m_K": 5.6, "conductivity_in_100_nm_grains_W_per_m_K": 3.9, "conductivity_by_axis_within_one_100_nm_grain_W_per_m_K": {"a": 3.6, "b": 6.5, "c": 1.9}, "frequency_below_which_heat_is_carried_in_100_nm_grains_cm-1": {"50%": 75, "90%": 214}, "percent_of_heat_by_the_lowest_three_branches_in_100_nm_grains": 62, "lattice_thermal_diffusivity_mm2_per_s": 2.3, "isochoric_heat_capacity_MJ_per_m3_K": 2.4, "heat_carriers": {"median_free_path_nm": 26, "median_speed_km_per_s": 2.4, "median_lifetime_ps": 10, "percent_of_heat_capacity_that_carries_half_the_heat": 1.4}, "heat_carriers_along_the_best_direction": {"median_speed_km_per_s": 1.9, "median_lifetime_ps": 6.9, "percent_of_heat_capacity_that_carries_half_the_heat": 1.7}, "heat_carriers_along_the_worst_direction": {"median_speed_km_per_s": 1.8, "median_lifetime_ps": 20, "percent_of_heat_capacity_that_carries_half_the_heat": 0.22}, "frequency_below_which_heat_is_carried_cm-1": {"50%": 56, "90%": 167}, "percent_of_heat_by_frequency_cm-1": {"0 to 50": 44, "50 to 100": 28, "100 to 150": 15, "150 to 200": 6, "200 to 250": 0, "250 to 300": 0, "300 to 350": 1, "350 to 400": 1, "over 400": 4}, "percent_of_heat_by_branch": {"1": 23, "2": 21, "3": 29, "4": 4, "5": 4, "6": 4, "7 to 36": 15}, "modes_that_carry_the_most_heat": [{"branch": 3, "at": "q = (0, 1/13, 0)", "equivalent_wavevectors": 2, "frequency_cm-1": 39, "speed_km_per_s": 5.3, "lifetime_ps": 52, "percent_of_heat": 4.6}, {"branch": 3, "at": "q = (1/7, 0, 0)", "equivalent_wavevectors": 2, "frequency_cm-1": 34, "speed_km_per_s": 4.2, "lifetime_ps": 41, "percent_of_heat": 2.5}, {"branch": 3, "at": "q = (0, 0, 1/7)", "equivalent_wavevectors": 2, "frequency_cm-1": 31, "speed_km_per_s": 3.9, "lifetime_ps": 51, "percent_of_heat": 2.5}, {"branch": 1, "at": "q = (0, 1/13, 1/7)", "equivalent_wavevectors": 4, "frequency_cm-1": 24, "speed_km_per_s": 3.0, "lifetime_ps": 47, "percent_of_heat": 2.4}, {"branch": 3, "at": "q = (1/7, 0, −1/7)", "equivalent_wavevectors": 2, "frequency_cm-1": 42, "speed_km_per_s": 4.3, "lifetime_ps": 33, "percent_of_heat": 2.1}, {"branch": 3, "at": "q = (1/7, 1/13, 0)", "equivalent_wavevectors": 4, "frequency_cm-1": 54, "speed_km_per_s": 4.7, "lifetime_ps": 14, "percent_of_heat": 1.8}, {"branch": 1, "at": "q = (1/7, 0, 0)", "equivalent_wavevectors": 2, "frequency_cm-1": 15, "speed_km_per_s": 2.6, "lifetime_ps": 70, "percent_of_heat": 1.7}, {"branch": 2, "at": "q = (1/7, 1/13, −1/7)", "equivalent_wavevectors": 4, "frequency_cm-1": 34, "speed_km_per_s": 2.9, "lifetime_ps": 35, "percent_of_heat": 1.6}], "heat_capacity_weighted_anharmonic_linewidth_percent_of_frequency": 1.8, "cubic_forces_at_classical_thermal_displacements_percent_of_harmonic": 18, "four_phonon_percent_of_heat_carrying_phonons_scattering": 8, "tunnelling_percent_of_conductivity": 4}, "ground_state": {"method": "r²SCAN+rVV10", "program": "our DFT code", "energy_above_hull_meV_per_atom": 0, "magnetic_order_without_4f_moments": "none"}, "notes_on_the_results": {"notes": ["The isotopes' scattering is by Tamura's formula, with each atom's density of modes from our own sum over 27,777 wavevectors, in place of phono3py's widths.", "The four-phonon rates are our own sum of the golden rule. Beside the quartic constants, their amplitude has the cubic ones in second order, which cancel much of the quartic term where stiff bonds swing.", "Resonances, which the three-phonon rates already count, are subtracted from the four-phonon ones, and a rate that then falls below zero is set to zero.", "The direction of the lowest principal value lies 13° from the normal to a and b.", "The conductivity would be 10% higher without four-phonon scattering, and 2% lower in the relaxation-time approximation.", "Our own correction for the longest sound waves, which phono3py's mesh samples poorly, gives 13% of the conductivity.", "The grains' walls are taken to scatter every phonon. The conductivity in grains includes 0.20 W/(m K) of tunnelling, which was calculated again with the walls' scattering added to the modes' widths. The values by axis within one grain include tunnelling.", "Tunnelling isn't calculated again for the mean values without four-phonon scattering and with one isotope of each element, but is held at 0.20 W/(m K).", "By the fitted force constants, the lowest optical mode at Γ is 106 cm⁻¹, with 53% of its kinetic energy on Ho and 45% on Cl; and the lowest mode of the waves that double the cell, at q = (0, 0, 1/2), is 30 cm⁻¹, moving the atoms mostly along a, with 83% of its kinetic energy on Ho and 14% on O. Under 40 cm⁻¹ the fit can be off by tens of cm⁻¹, and can hide a weak instability. A mode can be low because its atoms are heavy, so these shares needn't show which atom is held most loosely.", "A separate calculation of its harmonic spectrum, by frozen waves, found no imaginary mode at its own wavevectors."]}, "run_times": {"this_property": ["Drawing of randomly displaced supercells: 2 s on 4 vCPUs (AMD EPYC).", "Our DFT code, r²SCAN+rVV10 single point, 60 runs: from 8 s (36 atoms, 2×2×2 k-mesh) to 19 s (60 atoms, 4 k-points) on 4 vCPUs (AMD EPYC), summing to 13 min.", "Our DFT code, r²SCAN+rVV10 single point, 62 runs: from 7 s (48 atoms, 2×2×2 k-mesh) to 13 s (60 atoms, 8 k-points) on 16 vCPUs, summing to 9.7 min.", "Our DFT code, r²SCAN DFPT permittivity and Born charges with their ground state (12 atoms, 72 k-points, 288-point k-mesh for the field's response in a reduced basis, 576-point k-mesh for the sum of the electric susceptibility): 62 s on 16 vCPUs (AMD EPYC).", "phono3py and our own script, phonon Boltzmann transport with three-phonon scattering and randomly sampled four-phonon processes, after a fit of force constants to given forces (12 atoms, 637 three-phonon q-points): 21 min on 16 vCPUs (Intel Xeon).", "Together these used 9.3 vCPU-hours."]}}